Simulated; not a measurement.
{"formula": "TlSn2Br5", "space_group": "I4/mcm", "property": "large polarons", "method": {"name": "r²SCAN+rVV10, by Fröhlich's model and Feynman's solution of it, from the band masses, the Born charges and the vibrations at Γ, with the response to a field in r²SCAN", "program": "dft", "known_error": "In our tests on six simple semiconductors and halides, the electrons' coupling lay within 20% of the value that follows from measurements in five (listed by Devreese, arXiv:cond-mat/0004497) and was half of it in CuCl (whose measured phonon we took from memory), and holes, edges of d or f bands and compounds of Pb, Bi or Po weren't tested."}, "notes": ["Spin–orbit coupling is left out. Where an edge is made of the levels of Tl or Sn or Br, other than s levels, it can change that carrier's mass severalfold, and the other values change with the mass.", "Masses are in electron masses, at the polar phonons' energy from each band edge, and α is the Fröhlich coupling. The model leaves out short-range forces, which can trap a carrier whatever its α.", "Here k is in the reciprocal vectors of the cell that is given.", "The remaining notes are on the crystal's structure and ground state.", "Without spin–orbit coupling, the gap in r²SCAN+rVV10 of a halide of Tl or Pb is typically about 10% too narrow."], "caution": "Some of these results are doubtful; see the notes after them.", "values": {"electron_frohlich_coupling": 4.21, "electron_polaron_binding_meV": 61, "electron_polaron_mass_m_e": null, "hole_frohlich_coupling": 7.6, "hole_polaron_binding_meV": null, "hole_polaron_mass_m_e": null, "mean_longitudinal_polar_phonon_meV": 15}, "structure": {"cell": {"a": 8.291, "c": 14.249}, "sites": [["Tl", "4a", 0, 0, 0.25], ["Sn", "8h", 0.1749, 0.6749, 0], ["Br", "4c", 0, 0, 0], ["Br", "16l", 0.1604, 0.6604, 0.3606]], "relaxed_in": "r²SCAN+rVV10", "starting_structure": "a calculated one from the Materials Project"}, "ground_state": {"method": "r²SCAN+rVV10", "program": "dft", "energy_above_hull_meV_per_atom": 0, "magnetic_order": "none"}, "notes_on_the_results": {"notes": ["ε∞ is 5.66 and ε₀ is too large to be sure of, and 1/ε∞ − 1/ε₀, as a mean over directions, is 0.172. The longitudinal polar modes that screen most lie between 9 and 22 meV.", "Electrons, at the zone-boundary point k = (0, 0, 1): the conductivity mass is 0.43, and α uses ⟨√m⟩² = 0.56. Summed over the polar modes, α is 4.21, and with a mean phonon of 14 meV the length √(ħ/2mω) is 22.4 Å. The polaron is bound by 61.0 meV, and its mass is 2.8. With the band's anisotropy, the coupling is taken to add to the polaron's mass as α = 5.92 would in a round band. By direction and band, the masses run from about 0.27 to 6.2 or more, so one mass stands for them only roughly. The polaron's mass counts as no value, since at so strong a coupling it rises steeply with any error in α, and the carrier may trap itself. At 0.44 Å⁻¹ from this edge the band is still within 0.02 eV of it, where even the heaviest fitted mass would put it 0.12 eV away. So the band is flatter along that way than the model takes it to be, or has another valley there, and these carriers' values are rough.", "Holes, at a point near k = (0.67, 0.27, 0): the conductivity mass is 1.8, and α uses ⟨√m⟩² = 2.0. Summed over the polar modes, α is 7.60, and with a mean phonon of 15 meV the length √(ħ/2mω) is 11.3 Å. The polaron is bound by 133 meV, and its mass is 100. With the band's anisotropy, the coupling is taken to add to the polaron's mass as α = 8.83 would in a round band. By direction and band, the masses run from about 1.2 to 5.1 or more, so one mass stands for them only roughly. The polaron's binding and mass count as no value, since so strongly coupled a carrier may well trap itself and hop, which a large polaron's model doesn't describe.", "The lowest vibration at Γ, at 14 cm⁻¹, is too near zero to tell whether the crystal would distort."]}, "run_times": {"this_property": ["r²SCAN+rVV10 finite-difference Γ-point phonons with their ground state (16 atoms, 32 k-points): 44 s on 16 vCPUs (AMD EPYC).", "r²SCAN DFPT permittivity and Born charges with their ground state (16 atoms, 32 k-points, further k-points of its own for the field's response): 27 s on 16 vCPUs (AMD EPYC).", "r²SCAN+rVV10 single point with band energies, 2 runs (16 atoms, 3×3×3 k-mesh): 12 s (bands at 49 k-points) and 18 s (bands at 197 k-points) on 16 vCPUs (AMD EPYC).", "r²SCAN+rVV10 single point with band energies (16 atoms, 3×3×3 k-mesh, bands at 1 k-point): 7 s on 4 vCPUs (AMD EPYC).", "Together these used 27 vCPU-minutes."]}}